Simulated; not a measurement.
{"formula": "BiB3O6", "space_group": "P2_1/c", "property": "point defect", "of": {"defect": "Bi vacancy"}, "method": {"name": "r²SCAN supercell at one k-point, searched from several starting structures in PBEsol, corrected for its size, and set against HSE06's band edges", "program": "VASP 6.6.1, with our DFT code for the band edges and the permittivity, and pydefect 0.10.1 for the correction", "known_error": "This sort of defect wasn't checked systematically, but donors' levels deeper than 0.1 eV were 0.4 eV from measured ones on average, and anion vacancies' 0.6 eV, and localised holes were up to 0.8 eV too deep; formation energies were 0.5 eV off for Schottky and Frenkel pairs, nearly all in halides, and a like calculation of neutral oxygen vacancies was 0.8 eV off."}, "notes": ["Charges from +3 to −3 were calculated, in a supercell of 120 atoms whose images lie 8.5 Å apart. There, at one mean-value k-point, away from Γ, VASP relaxed 68 defect structures with PBEsol, and then, with r²SCAN, the best at each charge that the defect held. A relaxation stops, often at its first step in the second functional, once it is predicted to gain under 4 meV more in the first or 8 meV in the second, and that gain is counted. One that runs out of steps may have up to 50 meV left. The size correction (after Kumagai and Oba) uses a static permittivity of 11 to 26 by axis.", "At a charge of −1 or above, the vacancy's holes can bond the anions around it in many ways. So further starting structures brought those anions together, or moved one towards the empty site. The most promising new structures, if any, were also relaxed in r²SCAN, and count where it finds them clearly lower. A still lower one isn't ruled out.", "The remaining notes are on the crystal's structure and ground state.", "With spin–orbit coupling a gap in r²SCAN is usually too narrow, so it needn't be nearer the real one than the gap without."], "caution": "Some of these results are doubtful; see the notes after them.", "structure": {"cell": {"a": 4.263, "b": 11.713, "c": 7.278, "beta": 91.02}, "sites": [["Bi", "4e", 0.1609, 0.1149, 0.3695], ["B", "4e", 0.2, 0.0926, 0.8687], ["B", "4e", 0.3105, 0.6253, 0.4348], ["B", "4e", 0.319, 0.6614, 0.7941], ["O", "4e", 0.1481, 0.6266, 0.6173], ["O", "4e", 0.1929, 0.5296, 0.3215], ["O", "4e", 0.2117, 0.7223, 0.3246], ["O", "4e", 0.2288, 0.5795, 0.9389], ["O", "4e", 0.3441, 0.1581, 0.7258], ["O", "4e", 0.3559, 0.1162, 0.0411]], "relaxed_in": "r²SCAN", "starting_structure": "a calculated one from the Materials Project"}, "values": {"host_band_gap_eV": 4.93, "stable_charges": null, "transition_levels": [{"charges": "-1/-2", "above_valence_band_eV": null, "below_conduction_band_eV": null}, {"charges": "-2/-3", "above_valence_band_eV": 1.96, "below_conduction_band_eV": 2.97, "kind": "hole localised at the defect"}], "formation_energy_with_fermi_level_at_valence_band_top_eV": {"+1": 2.85, "-1": null, "-2": 7.21, "-3": 9.18}, "formation_energy_with_fermi_level_in_mid_gap_eV": 1.78, "growth_for_these_energies": {"favours_the_defect": "most", "chemical_potentials_from_elements_at_0_K_eV": {"Bi": -2.3}, "in_equilibrium_with": ["O₂ gas at 1000 K and 1 bar", "solid B₂O₃ from the Materials Project"]}, "opposite_growth": {"chemical_potentials_from_elements_at_0_K_eV": {"Bi": 0.0}, "in_equilibrium_with": ["elemental Bi"], "adds_to_formation_energy_eV": 2.3}, "unpaired_electrons": {"-2": 1, "-3": 0}, "capture_of_a_carrier": {"charge_before": -2, "captures": "electron", "zero_phonon_line_eV": 2.97, "relaxation_energy_eV": 1.38, "mean_phonon_energy_meV": 109, "huang_rhys_factor": null, "classical_barrier_to_nonradiative_capture_eV": 0.46, "emission_peak_if_radiative_eV": 1.6, "emission_width_at_300_K_eV": 0.93}}, "ground_state": {"method": "r²SCAN", "program": "our DFT code", "energy_above_hull_meV_per_atom": 0, "magnetic_order": "none"}, "notes_on_the_results": {"notes": ["Aligned by the mean electrostatic potential, HSE06's valence-band top lies 0.72 eV below r²SCAN's, and its conduction-band bottom 0.23 eV above r²SCAN's, whose gap is 3.98 eV with the supercell's settings. These values leave out spin–orbit coupling, which narrows the ground state's gap by 0.54 eV. Unless it is said below, a deep level stays put while those edges move, so its depth changes by that edge's shift.", "The level (−1/−2) isn't given: a further hole may well be held like the one before it, but this method can't show how deeply. At the level (−2/−3) the hole is localised on a single O (one with 2 B neighbours). Its energy is taken from the orbital that it empties, in the distorted cell with that orbital filled, since r²SCAN would spread it out, and moves with the valence-band top from r²SCAN to HSE06.", "At a charge of −3, its 5 nearest O (at first 2.23 to 2.54 Å away) move by up to 0.4 Å outwards. At a charge of +1, with two unpaired electrons and 96% of the atoms' spin on two O, one O atom nearby moves 2.3 Å, into the empty site, and then has 1 O at 1.23 Å. At a charge of −2 the defect has the localised hole. 68% of its orbital is on one O, with 19% on another O nearby. The first O's 2 bonds to B, of 1.43 Å, lengthen by between 0.05 and 0.10 Å. Farther out, one O at 2.32 Å moves most, by 0.23 Å.", "At a charge of −2 the defect can capture an electron from the conduction-band bottom, which frees 2.97 eV. The atoms then move, by 4.3 amu^½ Å in mass-weighted distance, and give 1.38 eV to phonons, so the emission peaks at 1.60 eV. Of that relaxation, 0.32 eV is the correction for the cell's size, mostly for the ions' polarisation beyond it. The motion and its forces are only those within the cell. By the forces that set off that motion, the phonons' mean energy is 109 meV, and so the Huang–Rhys factor is 13. That makes the band 0.91 eV wide at half its height in the cold, and 0.93 eV at 300 K. The two states' parabolas cross 0.46 eV up, which is the classical barrier to capture without light. Any error in HSE06's gap passes into these energies. Stiff modes rule the phonons' mean energy, and far softer ones the atoms' motion, so that Huang–Rhys factor can't be trusted. The electron is taken from its band's edge, though by this method it first traps itself in this crystal, by 0.72 eV, which would lower the zero-phonon line by as much. In our tests in GaN, this method's emission peaks were 0.15 to 0.9 eV too low.", "These further numbers aren't settled. A state at a charge of −1 isn't counted, since this method can't put a further, loosely held hole on the same footing as the trapped first one. If it is counted, then by r²SCAN's own states, at +3, +2, +1, 0, −1, −2 and −3, without the trapped one, the metastable (−1/−2) lies 1.25 eV above the valence-band top, and (+1/−3) lies 1.58 eV above the valence-band top.", "By this method a hole also traps itself in the perfect crystal, by 0.61 eV, so no more than the rest of its depth binds it to the defect. Whether a charge more positive than −1 is stable isn't known, since that turns on an energy that this method can't give.", "These numbers aren't settled, and are only for information. The charges that came out stable are +1, −2 and −3. With the Fermi level at the valence-band top, the formation energy came out at 3.90 eV at a charge of +3, 4.94 eV at 0 and 6.96 eV or less at −1. A bound isn't a run's energy, but that of the next charge with a weakly bound carrier added. Counted from the valence-band top, the runs put the level (+1/−2) at 1.45 eV.", "O₂ is taken as no richer than at 1000 K and 1 bar, and all else is at 0 K. With the Fermi level less than 1.88 eV below the conduction-band bottom its energy is below zero, so it would form until it had pushed the Fermi level back.", "The size correction reaches 1.8 eV, so the energy at a charge of −3 is less sure. Each charge's spin was chosen at a k-point that splits degenerate levels, and in PBEsol unless another came close there, so a higher one may be the true one. Only the nearest neighbours are listed, so longer bonds may be left out. In such a compound of Bi, HSE06's gap may be too wide as well as too narrow, and the levels' depths err with it. The edges' error also passes into the formation energies of charged states, and of those with a shallow or localised carrier.", "Another form of this crystal is 4 meV per atom lower, so this one may be unstable to a distortion that this supercell can't hold.", "The remaining notes are on the crystal's structure and ground state.", "Without spin–orbit coupling, a wide gap in r²SCAN of an oxide of Bi is typically within about 10% of the measured edge of absorption."]}, "run_times": {"this_property": ["Our DFT code, r²SCAN single point (40 atoms, 24 k-points): 19 s on 4 vCPUs (AMD EPYC).", "Our DFT code, HSE06 single point with band energies (40 atoms, 20 k-points, bands at 4 k-points): 2.9 min on 16 vCPUs (AMD EPYC).", "Our DFT code, r²SCAN single point with band energies (40 atoms, 56 k-points, bands at 4 k-points): 15 s on 16 vCPUs (AMD EPYC).", "Our DFT code, r²SCAN DFPT Γ-point phonons, permittivity and Born charges with their ground state (40 atoms, 24 k-points, further k-points of its own for the field's response): 87 s on 16 vCPUs (AMD EPYC).", "pydefect, finite-size charge corrections, 85 runs: 2 to 9 s each on 4 vCPUs, summing to 4.2 min.", "Its runs, timed or not, include those on the perfect crystal, and any on an element, but not those behind its hull of competing phases."]}}